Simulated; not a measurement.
{"formula": "Ca5Ga5Sn", "space_group": "P-6m2", "property": "Bader charges", "method": {"name": "r²SCAN, with Bader's analysis of the density", "program": "our DFT code", "known_error": "In our tests on over 100 crystals, our DFT code's and VASP's mean charges of an element differed by 0.01 e in the median, and by about 0.3 e at most, in perchlorates, where our DFT code's match a calculation with all the electrons."}, "notes": ["Sites are numbered by element in the order of the structure's list, and are given only where an element's atoms differ by 0.05 e or more.", "A Bader charge is not an oxidation state: in a salt it's usually smaller, and in an alloy it also counts how the atoms share the space.", "Our own script averages the atoms' charges, and gives any maximum of the density on a bond between two like atoms of a non-metal or metalloid to those atoms.", "Electrons between the atoms, as in an electride, count as an atom's unless the density has a maximum there.", "The values leave out spin–orbit coupling."], "structure": {"cell": {"a": 5.503, "c": 10.09}, "sites": [["Ca", "1a", 0, 0, 0], ["Ca", "2h", "1/3", "2/3", 0.329], ["Ca", "2i", "2/3", "1/3", 0.1947], ["Ga", "2g", 0, 0, 0.2973], ["Ga", "3k", 0.8262, 0.1738, 0.5], ["Sn", "1c", "1/3", "2/3", 0]], "relaxed_in": "r²SCAN", "starting_structure": "a calculated one from the Alexandria database"}, "values": {"mean_charges_e": {"Ca": 1.3, "Ga": -0.82, "Sn": -2.4}, "charges_of_unlike_sites_e": {"Ga1": -1.15, "Ga2": -0.6}, "mean_basin_volumes_Å3": {"Ca": 15.8, "Ga": 25.7, "Sn": 57.1}}, "ground_state": {"method": "r²SCAN", "program": "our DFT code", "energy_above_hull_meV_per_atom": 56, "magnetic_order": "none"}, "run_times": {"this_property": ["Our DFT code, r²SCAN single point with Bader charges (11 atoms, 405 k-points): 32 s on 4 vCPUs (AMD EPYC)."]}}